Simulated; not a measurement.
{"step": "CoCp(CO)2* + H* → Co(CO)2* + CpH*", "abbreviations": {"CpH": "cyclopentadiene, C5H6", "Cp": "cyclopentadienyl, C5H5"}, "face": "Co(0001)", "about": "Part of a network of reactions for the thermal atomic layer deposition of Co on itself. The slab was cut from the crystal at rev-vdW-DF2's lattice (a = 2.478, c = 4.003 Å), and is 6.0 Å thick, with its lowest 50% of atoms held. It's a magnet in rev-vdW-DF2, with up to 1.7 μB on an atom, and the learned potentials that proposed its structures take no spin. In rev-vdW-DF2's tests of this slab with Cl, CO and an adatom, a finer k-mesh than the energies' moved an energy of adsorption by up to 0.02 eV (1.2%), a wider cell (where the site was the same) by 0.01 eV (0.7%), and more held layers by 0.02 eV (0.9%), where the percentages are of those energies' mean size. r²SCAN+rVV10 makes the clean slab a stronger magnet than rev-vdW-DF2 does (1.80 μB an atom against 1.67), and can stand apart on it: counted from CH₄ and H₂, it puts a C atom 0.67 eV higher, against at most 0.13 on the pure metals without spin.", "method": "Plane-wave PAW DFT in our DFT code. rev-vdW-DF2 made the structures and vibrations, from starts that learned potentials proposed, and r²SCAN+rVV10, optB88-vdW and RPBE are single points on those structures. optB88-vdW is close kin to rev-vdW-DF2, so their agreement shows little, and RPBE has no dispersion, so it binds large fragments too weakly. A star marks what is adsorbed. Each fragment is alone in its cell on a clean face, where a film that grows is crowded and rough. Energies are electronic, with no zero-point energy unless they say so. The slab is Co100, with its lowest 50 atoms held, in a cell of 1.33 nm² by 22.5 Å, with a dipole correction. Its k-mesh is 2×2 shifted for structures and 2×2 shifted for energies, which are extrapolated from a Gaussian smearing of 0.2 eV. Each energy had a search for lower electronic states. rev-vdW-DF2's also tested for a magnet, and the other methods have spin only where it found one. Wavenumbers are with the slab held still, so by the reduced mass the stretch of a bond to one of its atoms is too low, by up to about half where that atom is much the lighter. Reactants and products are each at their lowest found, and apart, from runs that aren't among those timed here. For a metal complex that any cycle doses, a whole silane, H2, O2, O3 and N2O, that is only among the forms in which it lands from the gas. Atoms count as bonded within 1.22 times the sum of their covalent radii plus 0.1 Å, and hollows of different stacking aren't told apart.", "search": "The learned potential PET-MAD began 64 scans, and refined the lowest. Another learned potential climbed from 32 copies of the lowest tops. DFT tried 3 of the lowest paths, and a lower one may exist. Moves between sites and conformers are taken to be faster than the step. One calculator jumped between all these structures, which is the likely cause of any warning on its trajectory's energy.", "known_errors": ["Against 15 barriers of small molecules on Ru, Rh, Ir and NiAl, derived from measurements (three are those of functionals that match molecular beams, one of them RPBE), the mean absolute error was 0.41 eV (46% of the mean size) in rev-vdW-DF2, 0.50 (55%) in r²SCAN+rVV10, 0.35 (39%) in optB88-vdW and 0.16 (18%) in RPBE. On average rev-vdW-DF2 put the 7 from the gas 0.56 eV (77%) too low, the 5 splittings on the surface 0.29 eV (31%) too low and the 3 recombinations 0.28 eV (22%) too high. In rev-vdW-DF2, 29 differences between them of over 0.2 eV (0.87 on average) were 58% off, and 86% had the right sign. So rev-vdW-DF2 missed our pass mark (0.2 eV and 25%, with differences under 50% off and 85% right in sign). RPBE met it. Trends between faces are barely tested. No measured case had a halogen, a precursor or a large ligand, or was on Mo or a silicide.", "In all 26 whole reactions that were checked against tabulated enthalpies (of metal halides, carbonyls and RuO₄), all four methods put the way from the gaseous precursor to the film too far uphill, by a mean 1.6 to 1.9 eV a molecule (47% to 57% of the mean size). Their spread doesn't show this error, and how it's shared among the steps is unknown.", "A random 162 steps were searched again on PET-MAD alone, about three times as hard and from another seed. In rev-vdW-DF2 its top was over 0.1 eV lower (about 14% of a typical barrier) in 24, and that much higher in 11. Only 10 of the lower ones were converged saddles that lead to the products, and those were at most 0.5 eV lower.", "As a test of the program alone, VASP made r²SCAN+rVV10 single points on the same structures for 1099 steps of smaller fragments without spin. Its barriers differed from our DFT code's by a mean 0.004 eV (0.6% of their mean size), and by at most 0.03."], "outcome": "On the lowest proposed path DFT couldn't converge this step's saddle, so the barrier is only an estimate, which may be too high or too low. The top is no stationary point: DFT relaxed it with its reacting coordinates held where PET-MAD's path was highest, and with springs on any other bond within the adsorbate that was about to part. Its distances from the slab were held too, as a first relaxation slid away from that point or was otherwise unsound. ", "reaction_energy_eV": {"rev-vdW-DF2": 0.52, "r²SCAN+rVV10": 0.67, "optB88-vdW": 0.54, "RPBE": 0.69, "range": "0.17 eV, 28% of their mean size (0.15 eV without RPBE)", "signs": "agree"}, "in_rev-vdW-DF2": {"apart": {"CoCp(CO)2*": "Co to 3 Co; C to 3 Co (×2); O to 1 Co (×2)", "H*": "H to 3 Co", "Co(CO)2*": "Co to 3 Co; C to 1 Co; C to 3 Co", "CpH*": "C to 1 Co (×4)"}, "at_the_top": {"bonds_to_the_slab_Å": {"Co1–Co(s)": [2.28, 2.35, 2.58], "C8–Co(s)": [2.05, 2.11], "H9–Co(s)": [1.82], "C10–Co(s)": [2.0, 2.18], "C12–Co(s)": [1.86, 2.04, 2.3], "O13–Co(s)": [2.04], "C14–Co(s)": [1.92, 1.98], "O15–Co(s)": [2.01]}, "own_bonds_Å": {"C2–C4": 1.51, "C4–C6": 1.37, "C6–C8": 1.48, "C8–H9": 1.14, "C2–C10": 1.54, "C8–C10": 1.48, "Co1–C12": 1.88, "C12–O13": 1.24, "Co1–C14": 1.86, "C14–O15": 1.24}, "bader_charge_e": -1.43, "bader_charges_e": {"Co1": 0.4, "C2": 0.04, "C4": -0.1, "C6": -0.04, "C8": -0.26, "C10": -0.25, "C12": 0.37, "O13": -1.08, "C14": 0.35, "O15": -1.08}, "work_function_eV": {"clean": 5.22, "with_it": 4.51}, "d_band_centre_of_the_bonded_atoms_when_clean_eV": -1.39, "moment_of_the_cell_μB": {"clean": 165.6, "with_it": 163.13}, "largest_move_of_a_slab_atom_Å": 0.17, "wavenumbers_cm-1": "57i 59 79 85 125 152 154 165 197 209 222 240 261 280 302 353 384 393 453 471 538 641 707 776 844 854 870 896 906 946 1048 1064 1101 1101 1186 1206 1259 1310 1385 1464 1484 1499 2484 2580 2886 2957 3055 3102"}}, "notes": ["Whatever has over nine atoms other than H is in a wider cell than the rest. Each energy is taken against its own cell's clean slab."], "doubts": ["Some of these results are doubtful; see the notes after them."], "notes_on_the_results": {"doubts": ["CoCp(CO)2* changes the cell's moment by -2.1 μB in rev-vdW-DF2, but by +0.0 in r²SCAN+rVV10, so their magnetic states may differ.", "The top changes the cell's moment by -2.5 μB in rev-vdW-DF2, but by +1.3 in r²SCAN+rVV10, so their magnetic states may differ."]}, "run_times": ["a search for a fragment's poses with the learned potential PET-MAD (115 atoms): 2,870 s on 16 vCPUs (Intel Xeon).", "a search for a step's saddles with the learned potential PET-MAD (116 atoms): 6,579 s on 16 vCPUs (AMD EPYC).", "rev-vdW-DF2 search for a saddle and its ends in our DFT code, with the learned potential PET-MAD choosing the steps (116 atoms): 11,754 s on 16 vCPUs (Intel Xeon).", "rev-vdW-DF2 relaxation of a slab in our DFT code (100 atoms): 225 s on 16 vCPUs (AMD EPYC).", "rev-vdW-DF2 single point on a slab in our DFT code, with a search for lower electronic states, 3 runs (100 to 116 atoms): 259 to 505 s each on 16 vCPUs (AMD EPYC).", "r²SCAN+rVV10 single point on a slab in our DFT code, with a search for lower electronic states, 2 runs (100 to 116 atoms): 455 to 644 s each on 16 vCPUs (AMD EPYC).", "optB88-vdW single point on a slab in our DFT code, with a search for lower electronic states, 2 runs (100 to 116 atoms): 285 to 373 s each on 16 vCPUs (AMD EPYC).", "RPBE single point on a slab in our DFT code, with a search for lower electronic states, 2 runs (100 to 116 atoms): 281 to 294 s each on 16 vCPUs (AMD EPYC).", "searches for saddles and their ends with a learned potential, and not DFT (116 atoms): 37 s on one shared H100.", "rev-vdW-DF2 relaxation of a held top in our DFT code, with the learned potential PET-MAD choosing the steps (116 atoms): 405 s on 16 vCPUs (AMD EPYC).", "rev-vdW-DF2 force constants of an adsorbate by finite differences in our DFT code, 3 runs (116 atoms): 1,804 to 3,325 s each on 16 vCPUs (AMD EPYC, Intel Xeon)."]}